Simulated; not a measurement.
{"formula": "Bi2MnF12", "space_group": "P1", "property": "band gap and magnetic moments under pressure", "method": {"name": "r²SCAN+U (U = 1.7 eV on Mn), from cells of slightly less and more volume with the shape and atoms relaxed, at 0 K", "program": "dft", "known_error": "In our tests of r²SCAN on nine mostly stiff crystals without moments, the gap's dE/d ln V was on average 1.0 eV from the measured one and its dE/dP 7 meV per GPa, though a soft crystal's error per GPa can be many times that, and those tests say nothing of a magnet's slopes."}, "notes": ["The slopes leave out spin–orbit coupling, which can change them.", "The remaining notes are on the crystal's structure and ground state.", "In our tests on five chlorides and bromides, the gap in r²SCAN with a U was up to 1.5 eV too narrow. We have tested no fluoride, whose gap may be several eV too narrow.", "r²SCAN+U can choose the wrong magnetic order, or give one to a crystal that really has none."], "caution": "The crystal's structure or ground state is in some doubt; see the notes after the results.", "values": {"gap_slope_with_pressure_meV_per_GPa": -88.0, "gap_slope_with_log_volume_eV": 2.09, "least_direct_gap_slope_with_log_volume_eV": 2.01, "log_moment_slope_with_log_volume": 0.02, "hydrostatic_bulk_modulus_GPa": 23.7}, "structure": {"cell": {"a": 5.171, "b": 5.176, "c": 8.285, "alpha": 101.7, "beta": 97.57, "gamma": 108.77}, "sites": [["Bi", "1a", 0, 0, 0], ["Bi", "1a", 0.3809, -0.0401, 0.6522], ["Mn", "1a", 0.7003, 0.5283, 0.3178], ["F", "1a", 0.0134, 0.7588, 0.7196], ["F", "1a", 0.0876, 0.6926, 0.4176], ["F", "1a", 0.1988, 0.7416, 0.0536], ["F", "1a", 0.2312, 0.2201, 0.5634], ["F", "1a", 0.3335, 0.3553, 0.2193], ["F", "1a", 0.3668, 0.208, 0.8892], ["F", "1a", 0.5128, 0.7297, 0.7919], ["F", "1a", 0.6026, 0.7725, 0.4848], ["F", "1a", 0.6736, 0.2853, 0.4384], ["F", "1a", 0.754, 0.796, 0.1992], ["F", "1a", 0.7855, 0.313, 0.1558], ["F", "1a", 0.7799, 0.2187, 0.7466]], "relaxed_in": "r²SCAN+U (U = 1.7 eV on Mn)", "starting_structure": "a calculated one from the Open Quantum Materials Database"}, "ground_state": {"method": "r²SCAN+U", "program": "dft", "energy_above_hull_meV_per_atom": 28, "band_gap_eV": 1.92, "band_gap_with_spin_orbit_eV": 1.94, "magnetic_order": "ferromagnetic", "kind_of_order_is_decided_in_this_method": false}, "notes_on_the_results": {"notes": ["With 2% less and more volume (steps of 0.02 in ln V), and the shape and atoms relaxed, in the same magnetic order, the pressure changes by +0.50 and −0.45 GPa, which is a bulk modulus of 23.7 GPa. Each 1% of volume changes a by 0.15%, b by 0.65% and c by 0.13%, and the angles too.", "The r²SCAN+U gap changes by −43 meV when squeezed and by +40 meV when stretched, so dE/d ln V is 2.09 eV and dE/dP is −88.0 meV per GPa.", "The least direct gap changes by −43 meV when squeezed and by +38 meV when stretched, so its dE/d ln V is 2.01 eV and its dE/dP is −84.8 meV per GPa.", "The integral of the spin density's size, which is 0.22 μB per atom, changes by −0.05% when squeezed and by +0.04% when stretched, so d ln m/d ln V is 0.02. The net moment doesn't change.", "The remaining notes are on the crystal's structure and ground state.", "The crystal's relaxation moved far from the starting structure.", "Learned potentials relaxed some other structures of this formula and put them higher, and DFT didn't calculate them, so one may still be lower.", "The magnetic order is undecided, since the lowest states are too close to rank with confidence.", "The gap depends on the order: in r²SCAN+U and on the same k-points, another state, with opposed spins and no net moment, has a gap that is 0.05 eV wider."]}, "run_times": {"this_property": ["r²SCAN+U relaxation in a fixed cell, 11 runs (15 atoms, 196 k-points, spin-polarised): from 76 s (5 steps) to 4.1 min (7 steps) on 16 vCPUs, summing to 26 min.", "r²SCAN+U single point with band energies, 3 runs (15 atoms, 196 k-points, spin-polarised): from 40 s (bands at 115 k-points) to 44 s (bands at 98 k-points) on 16 vCPUs (AMD EPYC), summing to 2.1 min.", "Together these used 7.6 vCPU-hours."]}}